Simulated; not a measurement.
{"formula": "SnRuSbO6", "space_group": "P4_2nm", "property": "Mössbauer parameters", "of": {"nucleus": "119Sn"}, "method": {"name": "r²SCAN", "program": "dft", "known_error": "In our tests its isomer shifts missed 27 measured ones by 0.12 mm/s on average, and its splittings were typically a quarter off, and too large for tin(II)."}, "notes": ["The parameters are for atoms at rest. Velocities are for the γ ray of 23.87 keV. The splitting has the sign of eQVzz, for the excited level's tabulated quadrupole moment Q of −132 mb (Stone, IAEA, INDC(NDS)-0833, 2021).", "The hyperfine field rests on the calculated magnetic order, leaves out its orbital and dipolar parts, and isn't given as a value. At Sb in Pd₂MnSb it was 15% too large (Phys. Rev. C 13, OSTI 7362589).", "The isomer shift is against CaSnO₃ or SnO₂, from the density at the nucleus by a straight line that is fitted to the measured shifts of 27 sites. How well it ranks similar crystals hasn't been tested.", "Spin–orbit coupling is left out, which can move the gradients at and beside Sn and Sb. In our tests it moved some heavy elements' by next to nothing, and Bi's in Bi₂Se₃ by over half.", "The gradients are those of the magnetic state, whose order, uneven filling of the orbitals or slight distortion can give a site a gradient or an asymmetry that the structure's symmetry forbids.", "The remaining notes are on the crystal's structure and ground state.", "The magnetic orders were compared without spin–orbit coupling, which is strong on Ru, and can change which is lowest.", "r²SCAN can choose the wrong magnetic order, or give one to a crystal that really has none."], "caution": "The crystal's structure or ground state is in some doubt; see the notes after the results.", "structure": {"cell": {"a": 4.674, "c": 9.517}, "sites": [["Sn", "2a", 0, 0, 0], ["Ru", "2a", 0, 0, 0.3327], ["Sb", "2a", 0, 0, 0.6664], ["O", "4c", 0.1898, 0.1898, 0.5029], ["O", "4c", 0.1976, 0.1976, 0.1663], ["O", "4c", 0.1947, 0.1947, 0.8294]], "relaxed_in": "r²SCAN", "starting_structure": "a calculated one from the Alexandria database"}, "values": {"sites": {"Sn": {"isomer_shift_mm_per_s": 0.2, "quadrupole_splitting_mm_per_s": -0.51, "Vzz_1e21_V_per_m2": 5.89, "asymmetry": 0.45, "Vzz_axis": "at right angles to c", "contact_hyperfine_field_T": null}}}, "ground_state": {"method": "r²SCAN", "program": "dft", "energy_above_hull_meV_per_atom": 19, "magnetic_order": "antiferromagnetic", "kind_of_order_is_decided_in_this_method": false}, "notes_on_the_results": {"notes": ["At Sn the calculation gives a contact hyperfine field of size 2.7 T.", "By Löwdin's projections, Sn's valence shell holds 0.84 s and 1.44 p electrons, of which the p orbital along the axis of Vzz holds 0.46 electrons, and the two across it 0.49 each on average. These counts move charge from anions to cations, so they compare only between sites with like neighbours, and to about 0.03 electron. In our tests an imbalance of under 0.2 electron followed the gradient poorly. In a few test crystals an s electron was worth about +3.6 mm/s of shift, and a p electron −0.4.", "The remaining notes are on the crystal's structure and ground state.", "The magnetic order is undecided, since the lowest states are too close to rank with confidence.", "The gap depends on the order: in r²SCAN and on the same k-points, another state, with a net moment of 1.0 μB per formula unit, has a gap that is 0.15 eV narrower.", "The ground state's band edges weren't searched for again with spin–orbit coupling, so its gap with that may be too wide.", "Without a U, the gap in r²SCAN of a compound with moments on an open d shell can be several times too narrow."]}, "run_times": {"this_property": ["r²SCAN single point with electric field gradients (36 atoms, 96 k-points, spin-polarised): 68 s on 16 vCPUs (AMD EPYC).", "r²SCAN single point (36 atoms, 96 k-points, spin-polarised): 1.9 min on 16 vCPUs (AMD EPYC).", "Together these used 48 vCPU-minutes."]}}